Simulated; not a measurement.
{"material": "amorphous SiO₂/largely crystalline HfO₂ with an oxide layer of 75% Na and 25% Ta", "family": "dipole layers between amorphous silica and largely crystalline hafnia", "design": {"dopant": "Na", "codopant": "Ta", "share": 25}, "added_cations_1e14_per_cm2": {"Na": 5.44, "Ta": 1.81}, "method": "Learned potentials made this structure. NEP89 quenched the two films, and PET-MAD relaxed them, and then, with every mass set to 25 u, melted the middle of the stack at 5000 K, held it at 3200 K for 4.5 ps, cooled it to 1400 K in 9 ps and then to 100 K, and relaxed it. r²SCAN at 500 eV (PAW, Γ point, dipole correction) then relaxed it for up to 12 steps, towards 0.12 eV/Å. Atoms tagged 0 stayed where the potentials put them, and those tagged 2 moved as one body. The undoped stacks' and crystalline oxides' values were calculated beforehand in the DFT code, with the same PAW files. A threshold shift is the vacuum step of a blank, which is the same stack with a layer of HfO₂, less this stack's.", "check_against_measurements": "This method missed its check: for six elements, differences between mean shifts were 0.32 V off, where 0.25 was allowed and predicting no change gives 0.44. That supports a large change's direction, and not its size. The other quantities are unchecked. No measured shift was compared for Na.", "limits": "There is no silicon channel, gate metal or fixed charge, and the layer was put at the interface by hand. The potentials have no explicit long-range electrostatics. PET-MAD's energies favour large dipoles more than r²SCAN's do, so it probably exaggerates differences between layers. The slab's free faces can set its gap. The melt's height is fixed by an assumed volume for each oxide, which the added thickness mostly repeats.", "note": "This is one small glass. Its step scatters from glass to glass by 0.6 to 1.2 V, depending on the layer, so only the mean of many is a prediction. A state's shares are as the DFT code divides it among the atoms, and another division would give other shares.", "zero_of_the_shifts": "The blank only adds HfO₂ to HfO₂, which should shift nothing, yet its vacuum step lies 0.26 ± 0.05 V from that of the stack with no layer, for an unknown cause. So the zero of these shifts is unsure by about that much, and those from the blank were mostly more negative than the measured ones.", "threshold_shift_of_all_cells_V": {"mean": -1.334, "standard_error": 0.088, "cells": 127, "mean_from_the_stack_with_no_layer": -1.066}, "r2SCAN": {"vacuum_step_hafnia_less_silica_eV": -1.256, "slab_gap_eV": 4.098, "highest_filled_state_shares": {"Si": 0.0, "O": 0.96, "Hf": 0.01, "Na": 0.02, "Ta": 0.01}, "lowest_empty_state_shares": {"Si": 0.0, "O": 0.39, "Hf": 0.6, "Na": 0.0, "Ta": 0.0}, "threshold_shift_V": -0.36, "largest_force_left_eV_per_angstrom": 0.097, "dopants": {"Na": {"effective_coordination_number": 4.48, "oxygen_bond_angstrom": 2.439, "share_of_its_oxygens_on_Si": 0.39, "share_of_its_oxygens_on_Hf": 0.65}, "Ta": {"effective_coordination_number": 5.31, "oxygen_bond_angstrom": 1.968, "share_of_its_oxygens_on_Si": 0.58, "share_of_its_oxygens_on_Hf": 0.33}}, "Si_O_Si_bridges": 44, "oxygens_on_one_Si": 8, "O_O_bonds": 0}, "structure_from_the_learned_potentials": {"cell_angstrom": [10.5, 10.5, 28.0], "elements": "Si O Si O O O O O O Si O O O O Si Si O Si O Si O O O O Si O Si Si O O Si O O Si Si Si O O O Si O Si O O O Si Si Si Si O O O O O O O O O O O Si Si O O Si O O Si O O O O Hf O O O O O O O O O O O Hf Hf Hf O Hf O O O O O Hf Hf O O Hf O Hf O O O Hf O O O O Hf Hf O O Hf O O O O Hf Hf O O Hf Hf O O Hf O O Hf O O O Hf Hf O O O Hf O Hf O Hf O Na O Na Na O Ta Na Na O Na O O O O O Ta", "tags": "1110101011001010111000011000011000001001101011011110011011100010000111001111212221121112122211122121222212112221222121112112111221111221122122221111111111111111", "positions_angstrom": [[5.32, 10.024, 11.122], [10.352, 0.998, 10.214], [2.649, 0.134, 12.702], [9.895, 1.526, 6.04], [6.122, 2.774, 12.418], [2.95, 8.216, 5.317], [2.482, 9.965, 14.138], [3.954, 6.67, 8.742], [10.27, 1.204, 13.052], [10.431, 0.307, 11.706], [7.539, 0.433, 5.271], [5.524, 9.154, 5.242], [1.258, 7.292, 11.715], [8.316, 4.594, 7.683], [7.945, 9.126, 11.248], [4.426, 3.384, 8.565], [2.604, 1.813, 12.791], [7.27, 4.305, 8.91], [1.875, 2.517, 10.354], [0.412, 2.685, 6.582], [1.203, 8.597, 7.229], [1.874, 0.763, 8.207], [1.94, 2.366, 6.166], [7.695, 5.483, 9.938], [8.187, 5.952, 11.428], [10.326, 4.081, 6.017], [7.068, 9.426, 5.712], [8.041, 10.284, 8.312], [0.317, 2.795, 8.211], [5.094, 8.844, 10.024], [1.975, 3.034, 11.885], [9.375, 7.399, 7.263], [2.1, 6.208, 6.812], [9.219, 7.242, 5.645], [4.06, 9.236, 5.972], [2.875, 1.327, 7.017], [1.423, 10.196, 11.736], [3.12, 4.274, 8.237], [8.546, 5.795, 5.32], [10.081, 2.716, 13.686], [6.605, 9.618, 12.062], [1.636, 7.568, 6.039], [7.988, 7.561, 11.293], [5.764, 4.244, 8.212], [7.232, 2.982, 9.894], [5.985, 2.487, 10.86], [8.265, 1.59, 6.148], [3.993, 8.278, 8.98], [1.358, 7.539, 10.16], [4.618, 3.196, 10.191], [7.776, 9.86, 9.819], [0.289, 7.352, 5.112], [3.415, 0.221, 5.973], [9.727, 5.704, 11.905], [2.56, 8.547, 9.701], [9.588, 9.929, 7.976], [0.39, 2.942, 15.058], [5.681, 0.93, 10.449], [9.265, 9.727, 11.938], [7.849, 1.303, 7.727], [10.303, 8.498, 8.026], [2.657, 5.803, 8.286], [1.531, 6.093, 9.403], [7.112, 9.356, 7.344], [8.732, 4.411, 6.139], [4.313, 8.902, 7.523], [8.168, 8.371, 5.111], [0.969, 1.72, 9.246], [4.037, 10.165, 12.061], [10.476, 8.16, 9.589], [4.19, 2.051, 7.663], [7.878, 3.098, 5.646], [2.593, 1.927, 18.64], [5.146, 4.663, 14.367], [0.709, 5.762, 19.258], [6.259, 8.689, 17.871], [0.691, 4.242, 22.888], [7.759, 6.157, 19.154], [4.193, 4.242, 22.888], [0.692, 9.491, 22.889], [9.444, 1.833, 20.879], [8.537, 3.02, 13.674], [4.125, 5.766, 19.257], [7.693, 9.49, 22.888], [7.661, 9.998, 17.11], [2.355, 8.134, 15.136], [4.395, 9.742, 17.57], [4.194, 9.491, 22.888], [2.42, 6.794, 18.687], [5.943, 9.808, 21.069], [5.941, 1.835, 20.879], [9.444, 9.808, 21.068], [9.566, 6.016, 17.034], [9.116, 8.791, 17.946], [0.588, 4.568, 16.425], [2.442, 8.34, 22.459], [4.189, 7.051, 22.826], [7.127, 5.385, 12.492], [9.444, 3.091, 22.461], [7.75, 5.619, 15.133], [4.193, 5.676, 21.358], [7.695, 4.242, 22.889], [7.695, 7.049, 22.829], [4.194, 1.801, 22.835], [9.638, 7.031, 18.752], [2.442, 4.56, 21.07], [4.072, 8.566, 15.968], [5.877, 0.672, 17.151], [9.444, 4.555, 21.066], [5.943, 3.091, 22.462], [9.444, 8.34, 22.46], [4.232, 0.566, 19.256], [0.693, 7.049, 22.832], [4.194, 0.429, 21.363], [2.437, 7.086, 20.875], [0.966, 8.304, 18.757], [0.694, 1.8, 22.834], [7.653, 9.365, 15.343], [7.772, 4.737, 17.065], [0.448, 9.871, 17.628], [2.445, 1.838, 20.88], [4.292, 2.983, 18.362], [9.227, 2.043, 18.705], [2.443, 3.093, 22.463], [0.625, 0.971, 19.14], [2.068, 6.218, 16.77], [5.762, 6.949, 18.758], [5.944, 4.558, 21.07], [5.944, 7.084, 20.877], [5.915, 1.966, 18.752], [9.641, 3.598, 17.504], [0.494, 3.51, 12.514], [7.448, 3.245, 18.649], [7.694, 0.426, 21.361], [0.692, 5.678, 21.359], [2.477, 0.287, 17.334], [3.925, 8.203, 18.72], [7.693, 1.799, 22.831], [0.694, 0.428, 21.362], [6.995, 3.319, 15.897], [7.695, 5.675, 21.359], [9.446, 7.084, 20.877], [5.943, 8.341, 22.458], [2.444, 9.812, 21.071], [9.249, 7.494, 15.229], [9.402, 0.737, 17.153], [4.726, 4.996, 12.162], [4.27, 4.48, 16.552], [2.54, 4.545, 12.081], [6.895, 4.225, 14.14], [7.452, 0.731, 13.793], [2.029, 1.465, 15.344], [0.268, 5.506, 14.516], [6.11, 7.386, 15.333], [1.864, 3.25, 17.338], [0.701, 8.868, 15.937], [2.376, 6.718, 13.803], [7.692, 0.691, 19.202], [6.03, 5.802, 17.211], [1.008, 5.693, 12.812]]}, "structure_after_r2SCAN": {"cell_angstrom": [10.5, 10.5, 28.0], "elements": "Si O Si O O O O O O Si O O O O Si Si O Si O Si O O O O Si O Si Si O O Si O O Si Si Si O O O Si O Si O O O Si Si Si Si O O O O O O O O O O O Si Si O O Si O O Si O O O O Hf O O O O O O O O O O O Hf Hf Hf O Hf O O O O O Hf Hf O O Hf O Hf O O O Hf O O O O Hf Hf O O Hf O O O O Hf Hf O O Hf Hf O O Hf O O Hf O O O Hf Hf O O O Hf O Hf O Hf O Na O Na Na O Ta Na Na O Na O O O O O Ta", "tags": "1110101011001010111000011000011000001001101011011110011011100010000111001111212221121112122211122121222212112221222121112112111221111221122122221111111111111111", "positions_angstrom": [[5.369, 10.044, 11.052], [10.317, 1.011, 10.181], [2.662, 0.076, 12.597], [9.895, 1.526, 6.04], [6.097, 2.643, 12.396], [2.95, 8.216, 5.317], [2.46, 9.82, 13.98], [3.954, 6.67, 8.742], [10.371, 1.143, 13.005], [10.458, 0.27, 11.638], [7.539, 0.433, 5.271], [5.524, 9.154, 5.242], [1.159, 7.335, 11.714], [8.316, 4.594, 7.683], [7.96, 9.106, 11.251], [4.426, 3.384, 8.565], [2.614, 1.755, 12.75], [7.26, 4.348, 8.9], [1.936, 2.434, 10.293], [0.412, 2.685, 6.582], [1.203, 8.597, 7.229], [1.874, 0.763, 8.207], [1.94, 2.366, 6.166], [7.658, 5.597, 9.839], [8.168, 5.932, 11.352], [10.326, 4.081, 6.017], [7.068, 9.426, 5.712], [8.041, 10.284, 8.312], [0.317, 2.795, 8.211], [5.131, 8.828, 9.995], [2.026, 2.967, 11.808], [9.375, 7.399, 7.263], [2.1, 6.208, 6.812], [9.219, 7.242, 5.645], [4.06, 9.236, 5.972], [2.875, 1.327, 7.017], [1.457, 10.18, 11.584], [3.12, 4.274, 8.237], [8.546, 5.795, 5.32], [10.068, 2.675, 13.504], [6.622, 9.648, 12.031], [1.636, 7.568, 6.039], [7.976, 7.546, 11.388], [5.764, 4.244, 8.212], [7.248, 3.062, 9.931], [5.986, 2.483, 10.817], [8.265, 1.59, 6.148], [4.004, 8.274, 8.975], [1.348, 7.558, 10.16], [4.618, 3.182, 10.183], [7.788, 9.802, 9.804], [0.289, 7.352, 5.112], [3.415, 0.221, 5.973], [9.71, 5.621, 11.749], [2.576, 8.537, 9.714], [9.588, 9.929, 7.976], [0.34, 2.95, 14.887], [5.739, 0.933, 10.344], [9.296, 9.701, 11.906], [7.849, 1.303, 7.727], [10.303, 8.498, 8.026], [2.657, 5.803, 8.286], [1.545, 6.101, 9.424], [7.112, 9.356, 7.344], [8.732, 4.411, 6.139], [4.313, 8.902, 7.523], [8.168, 8.371, 5.111], [0.959, 1.701, 9.223], [4.075, 10.191, 11.968], [10.472, 8.169, 9.582], [4.19, 2.051, 7.663], [7.878, 3.098, 5.646], [2.524, 1.702, 18.385], [5.099, 4.668, 14.191], [0.651, 5.546, 18.954], [6.196, 8.479, 17.609], [0.622, 4.017, 22.606], [7.695, 5.938, 18.877], [4.123, 4.017, 22.606], [0.622, 9.266, 22.607], [9.374, 1.608, 20.597], [8.527, 2.925, 13.42], [4.057, 5.558, 18.977], [7.623, 9.265, 22.606], [7.6, 9.774, 16.851], [2.33, 7.908, 14.897], [4.345, 9.542, 17.286], [4.124, 9.265, 22.606], [2.369, 6.623, 18.438], [5.874, 9.583, 20.787], [5.871, 1.61, 20.597], [9.374, 9.582, 20.786], [9.508, 5.848, 16.78], [9.056, 8.601, 17.704], [0.549, 4.453, 16.288], [2.372, 8.115, 22.177], [4.12, 6.825, 22.544], [7.067, 5.293, 12.329], [9.374, 2.866, 22.179], [7.759, 5.376, 14.915], [4.124, 5.45, 21.076], [7.625, 4.016, 22.607], [7.626, 6.824, 22.547], [4.124, 1.576, 22.553], [9.574, 6.844, 18.491], [2.373, 4.335, 20.788], [4.037, 8.355, 15.704], [5.826, 0.456, 16.854], [9.374, 4.33, 20.784], [5.874, 2.865, 22.18], [9.374, 8.115, 22.178], [4.177, 0.34, 18.98], [0.623, 6.824, 22.55], [4.125, 0.203, 21.081], [2.367, 6.861, 20.593], [0.897, 8.104, 18.495], [0.624, 1.575, 22.552], [7.616, 9.149, 15.088], [7.715, 4.531, 16.807], [0.38, 9.655, 17.344], [2.375, 1.613, 20.598], [4.227, 2.746, 18.076], [9.162, 1.825, 18.426], [2.373, 2.867, 22.181], [0.552, 0.743, 18.871], [2.063, 6.074, 16.506], [5.698, 6.736, 18.481], [5.874, 4.333, 20.788], [5.874, 6.858, 20.595], [5.846, 1.738, 18.468], [9.567, 3.427, 17.29], [0.519, 3.458, 12.365], [7.372, 3.008, 18.361], [7.624, 0.2, 21.079], [0.623, 5.452, 21.077], [2.414, 0.092, 17.062], [3.867, 8.008, 18.444], [7.623, 1.574, 22.549], [0.625, 0.203, 21.08], [6.894, 3.094, 15.624], [7.626, 5.45, 21.077], [9.376, 6.858, 20.595], [5.873, 8.116, 22.176], [2.374, 9.587, 20.789], [9.187, 7.302, 14.912], [9.339, 0.542, 16.86], [4.579, 5.432, 12.152], [4.166, 4.335, 16.327], [2.578, 4.474, 11.946], [6.78, 4.037, 13.909], [7.415, 0.676, 13.79], [1.851, 1.308, 15.144], [0.337, 5.534, 14.338], [6.028, 7.105, 15.037], [1.773, 3.086, 17.177], [0.649, 8.652, 15.678], [2.562, 6.552, 13.524], [7.627, 0.468, 18.924], [5.967, 5.587, 16.947], [1.024, 5.619, 12.638]]}, "run_times": ["melt and quench of 2 cells with the learned potential PET-MAD, 64 runs (160 atoms): 1,994 to 6,026 s each on 4 vCPUs (AMD EPYC, Intel Xeon).", "r²SCAN relaxation, 127 runs (160 atoms): 106 to 1,113 s each on 16 vCPUs (AMD EPYC, Intel Xeon).", "HSE06 single point, 4 runs (160 atoms): 590 to 739 s each on 16 vCPUs (AMD EPYC, Intel Xeon)."]}